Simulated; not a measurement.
{"material": "H-WSTe (S–W–Te from the bottom) on MoSe₂, parallel", "series": ["One layer on MoSe₂, parallel, on a common lattice: the upper layer changes", "H-WSTe (S–W–Te from the bottom) on one layer, parallel, on a common lattice: the lower layer changes"], "method": "Plane-wave PAW DFT in VASP, with static nuclei and a dipole correction, for a free-standing stack. It's relaxed in r²SCAN+rVV10 at 380 eV and 12×12 k-points, and again in each of rev-vdW-DF2, optB86b-vdW and LDA, on that method's own lattice. The layers are strained to one lattice, at which their tensions cancel, so there is no moiré. HSE06-D3(BJ) gives single points on the r²SCAN+rVV10 structures, at 350 eV and 9×9 k-points. Levels are generalised Kohn–Sham ones, on the mesh and the lines of symmetry, or for HSE06 on its mesh and at the main method's edges and valleys. Spin–orbit coupling is left out unless it's named, and starts with spin were tried in r²SCAN+rVV10. Each layer's type of structure is assumed, and it may never have been made in that form. The whole upper layer is shifted along the cell's long diagonal, and at each shift only its mean place in the plane is held. Each stacking keeps its symmetry, which in the hollows is threefold. Barriers and stresses are read from a Fourier series through those energies and slopes. Real bilayers switch by moving their walls, so the barrier gives no coercive field. The FFT grids are set by hand, so that compared runs share them, and VASP warns wherever one is under its accurate size.", "definitions": "In the eclipsed stacking the facing anions lie over each other, and the hollow ones are a third and two thirds of the cell's long diagonal from it. A stacking's letters are its planes' sites from the bottom, with capitals for the anions and a space between layers. Two layers are parallel if the sites run the same way from the first plane of each to its second. The binding energy is against the layers alone on the same lattice, per area of one interface, and a spacing is between the facing planes of atoms. The potential's step is the electrostatic potential in the vacuum above less that below, and so is positive where the dipole points up. An electron's vacuum level is that much higher below than above. The polarisation is the dipole per area, which is ε₀ times the step. The moved electrons are those that cross the middle of a gap as the layers are put together.", "known_errors": ["Against measurements, r²SCAN+rVV10's mean absolute error, as a share of their mean, is 16% for the steps of BN's and four dichalcogenides' parallel stacks of 2 to 6 layers (chiefly Wang et al., arXiv:2108.07659, and Cao et al., arXiv:2407.20303; 14 values, mostly too low; 18% in changes between like cases, with 13 of 16 the right way; mark met); 2.8% for a BN bilayer's steps up to 1.7 GPa (arXiv:2609.30491; 5 values, mostly too high; 13% in changes between like cases, with 10 of 10 the right way; mark met); 6% for the splittings at K between the layers of WSe₂ (2 values; 36% in changes between like cases, with 1 of 1 the right way; mark met); 7% for bilayers' shear modes (10 values, mostly too low; 29% in changes between like cases, with 4 of 4 the right way; mark met); 6% for their breathing modes (7 values, mostly too low; 48% in changes between like cases, with 5 of 5 the right way; mark met); 51% for a shear wall's width in WS₂ (Weston et al., arXiv:1911.12664, who don't define it; 1 value, too high; mark missed); 0.3% for hexagonal layers' lattice constants, against their bulk crystals' (11 values, mostly too high; 2.2% in changes between like cases, with 53 of 53 the right way; mark met); 1.6% for the distances between layers' middles, against their bulk crystals' (13 values, mostly too high; 3.4% in changes between like cases, with 67 of 67 the right way; mark met). The marks are our own, and were set beforehand.", "Barriers and binding energies weren't checked against measurements. In an early sample of these bilayers, the bridge's energy differs from the RPA's by 6% (40 cases, and 30% at worst) in r²SCAN+rVV10, and by 77% (40 cases, mostly above, and 124% at worst) in HSE06-D3(BJ). Neither the RPA nor HSE06-D3(BJ) has its own spacings, on which that energy depends steeply.", "The LDA has no long-range dispersion. Its binding energies in an early sample of bilayers differ from r²SCAN+rVV10's by 34% (144 cases, mostly below, and 50% at worst).", "In an early sample, Quantum ESPRESSO differs from VASP by 7% (47 cases, mostly below, and at worst −9.9 against +1.9 mV) in the step, and 11% (56 cases, mostly below, and 18% at worst) in the bridge's energy. Each such percentage is the sum of the differences' sizes over the sum of the values'. A later case can differ by more than the sample's worst.", "A Janus layer's own step differs between the codes through Quantum ESPRESSO's potentials, which were made for PBE. In one MoSSe layer its step is 11% under VASP's with PseudoDojo's and 5% over with SG15's, while harder potentials move VASP's by under 2%.", "Band edges and gaps weren't checked against measurements. These methods' gaps, HSE06's included, are usually under a free layer's quasiparticle gap."], "layers_from_the_bottom": [{"layer": "MoSe₂", "structure": "trigonal prismatic (H)", "r²SCAN+rVV10": {"own_lattice_constant_A": 3.302, "strain_percent": 0.72, "size_of_its_own_step_V": 0.0}}, {"layer": "H-WSTe (S–W–Te from the bottom)", "structure": "trigonal prismatic (H)", "r²SCAN+rVV10": {"own_lattice_constant_A": 3.35, "strain_percent": -0.72, "size_of_its_own_step_V": 1.475}}], "symmetry": "The two hollow stackings aren't related by symmetry, so they can differ in energy, and their dipoles needn't be opposite.", "lattice_constant_A": {"r²SCAN+rVV10": 3.326, "rev-vdW-DF2": 3.32, "optB86b-vdW": 3.317, "LDA": 3.272}, "binding_energy_in_the_lower_hollow_meV_per_A2": {"r²SCAN+rVV10": 21.97, "LDA": 13.97}, "stackings": {"first hollow": {"sites": "AbA BcB", "spacing_A": {"r²SCAN+rVV10": 3.12, "rev-vdW-DF2": 3.022, "optB86b-vdW": 3.04, "LDA": 2.896}, "potential's_step_mV": {"r²SCAN+rVV10": 1369.7, "rev-vdW-DF2": 1297.5, "optB86b-vdW": 1304.5, "LDA": 1246.7, "HSE06-D3(BJ)": 1431.6}, "upward_force_left_on_the_upper_layer_eV_per_A_per_cell": {"HSE06-D3(BJ)": -0.15}, "electrons_moved_up_1e12_per_cm2": {"r²SCAN+rVV10": [3.47]}, "shear_mode_of_rigid_layers_per_cm": {"r²SCAN+rVV10": 16.5, "rev-vdW-DF2": 17.9, "optB86b-vdW": 17.5, "LDA": 20.1}, "breathing_mode_of_rigid_layers_per_cm": {"r²SCAN+rVV10": 27.6, "rev-vdW-DF2": 28.8, "optB86b-vdW": 28.2, "LDA": 29.8}, "gap_eV": {"r²SCAN+rVV10": 0.794, "rev-vdW-DF2": 0.613, "rev-vdW-DF2 with spin–orbit coupling": 0.526, "optB86b-vdW": 0.636, "LDA": 0.5, "HSE06": 1.143}, "valence_and_conduction_edges_against_the_vacuum_above_eV": {"r²SCAN+rVV10": [-3.853, -3.059], "rev-vdW-DF2": [-3.891, -3.277], "rev-vdW-DF2 with spin–orbit coupling": [-3.873, -3.346], "optB86b-vdW": [-3.86, -3.223], "LDA": [-3.818, -3.317], "HSE06": [-4.002, -2.859]}, "their_places": {"r²SCAN+rVV10": ["Γ, with 50% and 50% on the layers from the bottom", "0.56 of the way from Γ to K, with 6% and 94% on the layers from the bottom"], "rev-vdW-DF2 with spin–orbit coupling": ["Γ, with 48% and 52% on the layers from the bottom", "0.56 of the way from Γ to K, with 7% and 93% on the layers from the bottom"], "HSE06": ["Γ, with 50% and 50% on the layers from the bottom", "0.56 of the way from Γ to K, with 5% and 95% on the layers from the bottom"]}}, "second hollow": {"sites": "AbA CaC", "energy_over_the_first_hollow_meV_per_cell": {"r²SCAN+rVV10": 5.06, "optB86b-vdW": 6.73, "LDA": 9.34, "HSE06-D3(BJ)": 10.37}, "spacing_A": {"r²SCAN+rVV10": 3.162, "rev-vdW-DF2": 3.072, "optB86b-vdW": 3.088, "LDA": 2.958}, "potential's_step_mV": {"r²SCAN+rVV10": 1498.8, "rev-vdW-DF2": 1444.1, "optB86b-vdW": 1444.2, "LDA": 1434.6, "HSE06-D3(BJ)": 1552.2}, "upward_force_left_on_the_upper_layer_eV_per_A_per_cell": {"HSE06-D3(BJ)": -0.149}, "electrons_moved_up_1e12_per_cm2": {"r²SCAN+rVV10": [-0.63]}, "shear_mode_of_rigid_layers_per_cm": {"r²SCAN+rVV10": 15.0, "rev-vdW-DF2": 15.9, "optB86b-vdW": 15.6, "LDA": 17.4}, "breathing_mode_of_rigid_layers_per_cm": {"r²SCAN+rVV10": 27.4, "rev-vdW-DF2": 28.4, "optB86b-vdW": 27.9, "LDA": 29.1}, "gap_eV": {"r²SCAN+rVV10": 0.756, "rev-vdW-DF2": 0.577, "rev-vdW-DF2 with spin–orbit coupling": 0.486, "optB86b-vdW": 0.601, "LDA": 0.472, "HSE06": 1.111}, "valence_and_conduction_edges_against_the_vacuum_above_eV": {"r²SCAN+rVV10": [-3.816, -3.06], "rev-vdW-DF2": [-3.854, -3.277], "rev-vdW-DF2 with spin–orbit coupling": [-3.836, -3.35], "optB86b-vdW": [-3.824, -3.223], "LDA": [-3.786, -3.314], "HSE06": [-3.971, -2.86]}, "their_places": {"r²SCAN+rVV10": ["Γ, with 57% and 43% on the layers from the bottom", "0.56 of the way from Γ to K, with 4% and 96% on the layers from the bottom"], "rev-vdW-DF2 with spin–orbit coupling": ["Γ, with 55% and 45% on the layers from the bottom", "0.56 of the way from Γ to K, with 5% and 95% on the layers from the bottom"], "HSE06": ["Γ, with 56% and 44% on the layers from the bottom", "0.56 of the way from Γ to K, with 4% and 96% on the layers from the bottom"]}}, "bridge": {"sites": "midway between the hollows", "energy_over_the_first_hollow_meV_per_cell": {"r²SCAN+rVV10": 18.71, "LDA": 25.66, "HSE06-D3(BJ)": 34.37}, "spacing_A": {"r²SCAN+rVV10": 3.249, "LDA": 3.068}, "potential's_step_mV": {"r²SCAN+rVV10": 1432.6, "LDA": 1338.6, "HSE06-D3(BJ)": 1491.6}, "upward_force_left_on_the_upper_layer_eV_per_A_per_cell": {"HSE06-D3(BJ)": -0.138}}, "eclipsed": {"sites": "AbA AbA", "energy_over_the_first_hollow_meV_per_cell": {"r²SCAN+rVV10": 79.34, "optB86b-vdW": 81.75, "LDA": 82.86, "HSE06-D3(BJ)": 146.87}, "spacing_A": {"r²SCAN+rVV10": 3.774, "rev-vdW-DF2": 3.691, "optB86b-vdW": 3.698, "LDA": 3.701}, "potential's_step_mV": {"r²SCAN+rVV10": 1430.3, "rev-vdW-DF2": 1366.5, "optB86b-vdW": 1372.6, "LDA": 1338.8, "HSE06-D3(BJ)": 1492.3}, "upward_force_left_on_the_upper_layer_eV_per_A_per_cell": {"HSE06-D3(BJ)": -0.111}}}, "sliding_between_the_hollows": {"change_in_the_step_from_the_first_to_the_second_mV": {"r²SCAN+rVV10": 129.1, "rev-vdW-DF2": 146.6, "optB86b-vdW": 139.7, "LDA": 187.8, "HSE06-D3(BJ)": 120.6}, "half_the_change_in_polarisation_pC_per_m": {"r²SCAN+rVV10": 0.571, "rev-vdW-DF2": 0.649, "optB86b-vdW": 0.618, "LDA": 0.832, "HSE06-D3(BJ)": 0.534}, "methods_agree_on_that_change's_sign": "yes", "methods_agree_on_the_lower_hollow": "yes", "barrier_from_the_lower_hollow_meV_per_cell": {"r²SCAN+rVV10": 18.77, "LDA": 25.79}, "barrier_from_the_lower_hollow_meV_per_A2": {"r²SCAN+rVV10": 1.959, "LDA": 2.782}, "barrier_from_the_higher_hollow_meV_per_cell": {"r²SCAN+rVV10": 13.7, "LDA": 16.45}, "largest_shear_stress_out_of_the_lower_hollow_MPa": {"r²SCAN+rVV10": 497.0, "optB86b-vdW": 552.0, "LDA": 723.0}}, "r²SCAN+rVV10_along_the_long_diagonal": {"shift_from_the_eclipsed_stacking_A": [0.0, 0.96, 1.92, 2.4, 2.88, 3.36, 3.84, 4.801], "energy_meV_per_cell": [79.34, 50.99, 0.0, 10.22, 18.71, 13.25, 5.06, 51.54], "spacing_A": [3.774, 3.508, 3.12, 3.193, 3.249, 3.213, 3.162, 3.513], "potential's_step_mV": [1430.3, 1418.1, 1369.7, 1392.2, 1432.6, 1475.3, 1498.8, 1439.4]}, "r²SCAN+rVV10_structure_in_the_first_hollow": {"cell_A": [[2.8804, -1.663, 0.0], [2.8804, 1.663, 0.0], [0.0, 0.0, 24.0]], "fractional_positions": {"Se": "0.0000 0.0000 0.2955; 0.0000 0.0000 0.4332", "Mo": "0.3333 0.3333 0.3643", "S": "0.3333 0.3333 0.5632", "W": "0.6667 0.6667 0.6251", "Te": "0.3333 0.3333 0.7045"}}, "run_times": ["r²SCAN+rVV10 relaxation in VASP, 13 runs (3 to 6 atoms): 35 to 289 s each on 8 vCPUs (AMD EPYC).", "r²SCAN+rVV10 relaxation in VASP, 8 runs (3 to 6 atoms): 89 to 436 s each on 16 vCPUs (AMD EPYC, Intel Xeon).", "r²SCAN+rVV10 single point and bands in VASP, 2 runs (6 atoms): 117 to 137 s each on 16 vCPUs (AMD EPYC, Intel Xeon).", "r²SCAN+rVV10 single points in VASP, 2 runs (6 atoms): 429 to 485 s each on 8 vCPUs (AMD EPYC).", "rev-vdW-DF2 relaxation in VASP, 18 runs (3 to 6 atoms): 30 to 313 s each on 8 vCPUs (AMD EPYC, Intel Xeon).", "rev-vdW-DF2 single point and bands in VASP, 2 runs (6 atoms): 92 to 131 s each on 8 vCPUs (AMD EPYC, Intel Xeon).", "rev-vdW-DF2 single point and bands with spin–orbit coupling in VASP, 2 runs (6 atoms): 266 to 299 s each on 16 vCPUs (AMD EPYC, Intel Xeon).", "rev-vdW-DF2 single points in VASP, 2 runs (6 atoms): 173 to 213 s each on 8 vCPUs (AMD EPYC).", "optB86b-vdW relaxation in VASP, 18 runs (3 to 6 atoms): 21 to 252 s each on 8 vCPUs (AMD EPYC, Intel Xeon).", "optB86b-vdW single point and bands in VASP, 2 runs (6 atoms): 67 to 99 s each on 8 vCPUs (AMD EPYC).", "optB86b-vdW single points in VASP, 2 runs (6 atoms): 222 to 284 s each on 8 vCPUs (AMD EPYC).", "LDA relaxation in VASP, 18 runs (3 to 6 atoms): 11 to 298 s each on 8 vCPUs (AMD EPYC, Intel Xeon).", "LDA single point and bands in VASP, 2 runs (6 atoms): 82 to 146 s each on 8 vCPUs (AMD EPYC, Intel Xeon).", "LDA single points in VASP, 2 runs (6 atoms): 161 to 271 s each on 8 vCPUs (AMD EPYC).", "HSE06-D3(BJ) single point in VASP, 4 runs (6 atoms): 1,513 to 2,260 s each on 32 vCPUs (AMD EPYC).", "r²SCAN+rVV10 single points with spin in VASP, 2 runs (6 atoms): 454 to 472 s each on 8 vCPUs (AMD EPYC).", "r²SCAN+rVV10 single points of the layers, together and alone, in VASP, 2 runs (6 atoms): 158 to 194 s each on 8 vCPUs (AMD EPYC)."]}